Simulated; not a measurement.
{"material": "amorphous SiO₂/largely crystalline HfO₂ with an oxide layer of 75% Ta and 25% Be", "family": "dipole layers between amorphous silica and largely crystalline hafnia", "design": {"dopant": "Ta", "codopant": "Be", "share": 25}, "added_cations_1e14_per_cm2": {"Be": 1.81, "Ta": 5.44}, "method": "Learned potentials made this structure. NEP89 quenched the two films, and PET-MAD relaxed them, and then, with every mass set to 25 u, melted the middle of the stack at 5000 K, held it at 3200 K for 4.5 ps, cooled it to 1400 K in 9 ps and then to 100 K, and relaxed it. r²SCAN in our DFT code at 500 eV (PAW, Γ point, dipole correction) then relaxed it for up to 12 steps, towards 0.12 eV/Å. Atoms tagged 0 stayed where the potentials put them, and those tagged 2 moved as one body. The undoped stacks' and crystalline oxides' values were calculated beforehand in our DFT code, with the same PAW files. A threshold shift is the vacuum step of a blank, which is the same stack with a layer of HfO₂, less this stack's.", "check_against_measurements": {"summary": "This method missed its check against measured shifts twice. At first, against the stack with no layer, only three of La, Al, Y, Mg and Sc had the right sign, where four were asked. The blank was brought in after that, and Ti, Ta, Sr and three lanthanides were tried, the last with Y standing in for them in the melt. Differences between layers were then 0.32 V off (root mean square), where 0.25 was allowed and predicting no change gives 0.44. Against the blank, ten of the 11 shifts were too negative, and two of the three measured as positive weren't reproduced. The most negative shift was about twice the largest reported for it, and for the four new elements with negative measured shifts, differences were no better than predicting none. So the check supports a large change's direction, and not its size. Most measured doses are unknown, and two values are inferred from abstracts. The other elements, and the gap, thickness and energy, are unchecked.", "properties": {"threshold shift": {"bar": "missed, with differences between layers 0.32 V off, where 0.25 was allowed and predicting no change gives 0.44, and two of three measured positive shifts not reproduced", "least_change_taken_as_resolved": "0.75 V"}}}, "limits": "There is no silicon channel, gate metal or fixed charge, and the layer was put at the interface by hand. The potentials have no explicit long-range electrostatics. PET-MAD's energies favour large dipoles more than r²SCAN's do, so it probably exaggerates differences between layers. The slab's free faces can set its gap. The melt's height is fixed by an assumed volume for each oxide, which the added thickness mostly repeats.", "zero_of_the_shifts": "The blank only adds HfO₂ to HfO₂, which should shift nothing, yet its vacuum step lies 0.26 ± 0.05 V from that of the stack with no layer, for an unknown cause. So the zero of these shifts is unsure by about that much, and those from the blank were mostly more negative than the measured ones. This layer's mean shift is negative from the blank and positive from the stack with no layer, so the calculation doesn't show which way it moves a threshold.", "cells": 128, "threshold_shift_V": {"mean": -0.051, "standard_error": 0.069}, "added_thickness_angstrom": {"mean": 2.752, "standard_error": 0.022}, "slab_gap_r2SCAN_plus_HSE06_opening_eV": {"mean": 4.743, "standard_error": 0.045}, "energy_per_cation_from_crystalline_oxide_eV": {"mean": 0.274, "standard_error": 0.032}, "single_cells_shifts_V": [1.19, -1.29, -0.87, -0.37, 0.06, -0.29, 0.55, -0.25, -0.86, -0.44, 0.52, 0.93, 1.08, -0.83, -0.04, -0.48, -1.08, 0.04, 0.5, 0.76, -1.21, -1.2, -0.37, 1.13, -0.05, 0.14, -0.08, -0.77, 0.52, 2.56, -1.07, 0.07, -0.22, -0.09, -0.03, -0.46, -0.42, 0.26, -0.79, -0.97, 0.21, 0.91, 1.9, -0.16, -0.59, 0.7, 0.95, -0.94, -0.52, -0.44, -0.82, 0.04, 1.3, 0.71, -0.99, 0.25, -0.31, 0.1, 0.88, 0.28, -0.47, -0.6, -0.63, 0.39, -0.44, -1.0, 0.56, 0.93, -0.52, -0.43, -0.89, -0.61, -0.11, -1.11, -0.78, -1.07, -0.24, -0.35, -1.13, -0.78, 0.25, 0.29, -0.93, 0.33, 1.4, -0.95, 0.77, 0.84, -0.02, -0.36, 0.79, -0.1, -0.26, 0.22, 0.61, -1.01, -0.37, -0.63, 0.96, -2.11, -0.27, -1.26, 0.88, 0.52, 1.58, -0.73, -0.72, 0.51, -0.26, -0.08, 0.5, -1.44, 0.2, 0.43, 1.05, -0.54, 0.19, -0.71, 0.52, 0.19, 1.16, 1.53, 0.83, -0.57, -0.46, 0.24, 0.36, 0.2], "report": "Means over 128 cells, each ± its standard error. Learned potentials melted, quenched and relaxed them, and r²SCAN relaxed their middles further.\nThreshold shift from the blank: −0.05 ± 0.07 V. Single cells scatter by 0.78 V, with quartiles of −0.61, −0.09 and +0.51 V.\nThat is a dipole of −0.02 ± 0.03 D for each added cation, counted positive where the hafnia's side is positive.\nFrom the stack with no layer, the shift would be +0.21 ± 0.08 V. The check against measurements didn't settle which zero is better. Of its oxygens, 38% also bind Si and 42% Hf. Its depths have a standard deviation of 2.5 Å.\nTa: effective coordination number 4.8, with Ta–O bonds of 1.93 Å. Of its oxygens, 26% also bind Si and 56% Hf. Its depths have a standard deviation of 1.6 Å.\nAgainst the stack with no layer, Si–O–Si bridges change by −1.2 ± 0.2 a cell, and oxygens on just one Si by +2.5 ± 0.4. Against the blank, whose HfO₂ itself opens about two bridges, they change by +0.8 ± 0.2 and −1.6 ± 0.4.\nThickness added to the stack with no layer: +2.75 ± 0.02 Å. The melt was held 2.66 Å taller, by an assumed 36.6 Å³ for each added cation with its oxygen, so this thickness mostly repeats an input.\nGap of the whole slab: 4.74 ± 0.04 eV, against 5.09 in the blank. It is r²SCAN's mean of 3.63 eV, plus the 1.11 eV that HSE06 adds in 4 of the cells.\nIn r²SCAN the highest filled state lies 95% on O, with 35% in the two unmelted outer layers. In r²SCAN the lowest empty state lies 50% on Ta, 36% on O, 13% on Hf, with 8% in the two unmelted outer layers. A state's shares are as our DFT code divides it among the atoms, and another division would give other shares.\nEnergy to take in a cation from BeO (space group 186, relaxed in r²SCAN in VASP) and Ta₂O₅ (space group 15, relaxed in r²SCAN in VASP): +0.27 ± 0.03 eV. It includes what the fast quench leaves in the glass.\nr²SCAN's root mean square force on the melted atoms was 0.19 eV/Å before it relaxed them. The largest force left in a cell has a median of 0.10 eV/Å, and is at most 2.80.", "run_times": ["melt and quench of 2 cells with the learned potential PET-MAD, 64 runs (169 atoms): 2,091 to 5,476 s each on 4 vCPUs (AMD EPYC, Intel Xeon).", "r²SCAN relaxation in our DFT code, 128 runs (169 atoms): 141 to 1,250 s each on 16 vCPUs (AMD EPYC, Intel Xeon).", "HSE06 single point in our DFT code, 4 runs (169 atoms): 439 to 1,078 s each on 16 vCPUs (AMD EPYC, Intel Xeon)."]}